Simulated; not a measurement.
{"material": "amorphous In₄₀Ga₃₂Zn₂₈ oxide", "nominal_atomic_percent": {"Ga": 13.56, "In": 16.95, "O": 57.63, "Zn": 11.86}, "how_its_cells_were_made": "The learned potential PET-MAD-S 1.6 cooled 6 melts of about 98 atoms (starting temperature 3000 to 3400 K) at 67 to 75 K/ps, with its pressure corrected to DFT's, to 45% of their starting temperature, and then to 300 K in a few ps. VASP, in r²SCAN+rVV10 without spin, then relaxed each glass's atoms and volume at 0 K. Springs kept the hot anions from pairing. So fast a quench leaves more disorder than a real glass has, and the composition may really crystallise or unmix.", "cell": "Number 1 of 6. One cell's values scatter about the glass's.", "atoms_in_the_cell": {"Ga": 13, "In": 17, "O": 57, "Zn": 12}, "structure": {"method": "A learned potential's quench, last relaxed in r²SCAN+rVV10 by our DFT code.", "cubic_cell_side_angstrom": 10.688, "positions_angstrom": {"Ga": [[6.73, 5.91, 2.52], [0.09, 5.95, 4.95], [3.29, 8.08, 5.99], [1.16, 7.82, 10.17], [9.45, 0.19, 1.68], [1.41, 3.19, 9.18], [7.98, 3.55, 8.6], [4.45, 7.87, 9.35], [4.9, 10.35, 10.4], [10.11, 5.59, 9.41], [5.28, 6.0, 7.12], [2.99, 5.44, 4.11], [3.68, 10.28, 2.4]], "In": [[0.28, 8.42, 6.96], [1.03, 0.58, 4.25], [8.98, 3.14, 3.66], [2.4, 0.12, 7.99], [5.89, 3.36, 4.67], [2.22, 5.74, 7.76], [5.06, 8.0, 3.58], [8.63, 0.85, 6.09], [1.23, 0.12, 0.24], [1.24, 7.99, 2.78], [3.43, 5.41, 0.81], [3.16, 2.94, 6.31], [6.85, 0.59, 3.27], [8.96, 8.53, 3.95], [7.85, 6.04, 5.52], [8.89, 10.4, 8.94], [5.66, 1.34, 7.97]], "O": [[5.1, 4.22, 0.2], [0.46, 0.78, 2.14], [5.59, 2.19, 2.57], [3.08, 8.79, 3.25], [6.3, 4.89, 6.04], [3.85, 3.79, 4.33], [2.57, 3.54, 1.5], [5.47, 9.87, 2.63], [7.51, 2.05, 4.77], [0.22, 9.35, 4.14], [7.76, 3.51, 10.5], [4.06, 6.69, 4.97], [6.21, 3.31, 8.25], [7.71, 6.38, 1.02], [2.58, 4.56, 9.58], [8.98, 2.4, 7.59], [1.09, 9.38, 9.12], [3.36, 0.07, 0.68], [8.38, 1.61, 2.2], [9.51, 7.35, 5.77], [9.47, 4.63, 5.33], [4.21, 9.79, 8.74], [2.09, 9.34, 6.47], [10.45, 3.8, 9.74], [3.93, 4.68, 7.22], [1.35, 1.4, 9.33], [9.63, 0.72, 10.58], [0.86, 8.9, 1.0], [7.71, 10.01, 4.82], [6.69, 7.41, 6.78], [2.23, 6.1, 2.5], [2.98, 7.21, 10.32], [3.05, 0.91, 3.52], [1.51, 6.8, 5.92], [6.05, 1.03, 10.16], [4.73, 9.26, 5.46], [8.45, 8.5, 9.59], [1.32, 3.73, 7.33], [4.98, 6.29, 2.26], [8.42, 9.41, 2.03], [10.2, 6.79, 3.28], [3.82, 7.27, 7.6], [1.32, 4.59, 4.43], [7.31, 4.49, 3.46], [7.14, 7.26, 3.82], [0.53, 6.79, 8.45], [2.17, 1.14, 6.01], [0.01, 6.46, 0.22], [5.74, 6.39, 9.03], [10.22, 1.88, 4.94], [9.89, 10.2, 7.14], [7.18, 10.67, 7.55], [3.68, 1.98, 8.26], [5.02, 1.75, 5.88], [8.47, 5.43, 8.56], [9.96, 4.0, 2.02], [5.59, 8.66, 10.69]], "Zn": [[9.56, 5.91, 1.65], [3.9, 0.3, 5.24], [6.51, 9.27, 6.29], [10.39, 3.23, 6.45], [9.44, 2.79, 0.47], [7.46, 8.4, 0.6], [6.19, 2.57, 0.7], [7.53, 7.26, 8.53], [3.7, 2.59, 2.63], [6.68, 5.26, 10.39], [1.12, 4.21, 2.48], [4.42, 3.74, 9.07]]}}, "density": {"method": "The volume that VASP's r²SCAN+rVV10 gave after the learned potential's quench.", "known_error": "It was 4% from the measured density (root mean square) in 45 oxide glasses and dense films.", "g_per_cm3": 6.19}, "thermal_conductivity": {"method": "Calculated by the harmonic theory of Allen and Feldman, in r²SCAN+rVV10 without spin, by our plane-wave PAW DFT code. That relaxed the cell's atoms again at its volume, to 0.003 eV/Å, and found its force constants by perturbation theory, at 500 eV and Γ. They were interpolated to 4×4×4 wavevectors, with the long-ranged forces of the Born charges. A mode's diffusivity sums its couplings to the others by the heat flux, and we gave that sum's delta function a Gaussian's standard deviation of 1 meV, which is four spacings of the lower half of the modes. The modes have Bose–Einstein statistics, and the structure is frozen at every temperature. Anharmonicity, the long free paths of sound waves, any electrons' heat and a film's interfaces are left out.", "known_error": "It usually reads low, and it failed its check on films. For about 55 bulk oxide glasses at room temperature, it gave a median 0.8 of the measured value, and 0.65 to 1.1 for eight in ten. About a quarter of those were measured as diffusivities, which we multiplied by our own heat capacities. For 19 oxide and nitride films the median was 0.8 too, but that range was 0.5 to 1.6, and it predicted the changes between one laboratory's films no better than assuming none. In–Zn and In–Ga–Zn oxides read 0.45 to 0.75, and no oxide of Hf or Zr could be checked. Other temperatures are nearly unchecked, and the cold values can be much lower still, as Si₃N₄'s was at 100 K.", "at_300_k_w_per_m_k": 0.821, "along_x_y_and_z_at_300_k_w_per_m_k": [0.879, 0.849, 0.736], "by_temperature_w_per_m_k": {"100 K": 0.47, "150 K": 0.615, "200 K": 0.711, "250 K": 0.777, "300 K": 0.821, "400 K": 0.875, "500 K": 0.904, "600 K": 0.921}}, "dielectric_response": {"method": "Perturbation theory in r²SCAN+rVV10 by our DFT code, on a shifted 2×2×2 mesh, with the ions' part from the harmonic modes at Γ. One soft mode can dominate that part in a cell.", "known_error": "These weren't themselves checked against measurements. In 356 oxide cells both constants were a median 2% above those of a method in VASP, whose static constant erred by about 25% against measured oxides. That one was 1.6 to 1.8 times too high for five of nine films with much La or Zr, and only 0.4 to 0.6 of the four highest measured constants, those of Nb₂O₅, SrTa₂O₆, LaLuO₃ and a bismuth borate.", "electronic_dielectric_constant": 4.18, "static_dielectric_constant": 13.6, "mean_born_charges_e": {"Ga": 2.88, "In": 3.28, "O": -2.09, "Zn": 2.15}}, "run_times": ["r²SCAN+rVV10 relaxation, perturbation theory with a field and Allen–Feldman sums in our DFT code (99 atoms): 457 s on 16 vCPUs (AMD EPYC)."]}